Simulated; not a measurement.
{"formula": "LaRu4P12", "space_group": "Im-3", "property": "relaxed structure and ground state", "method": {"name": "r²SCAN0", "program": "dft", "in_general": "The crystal is relaxed with density functional theory in a plane-wave PAW code, using r²SCAN0, a hybrid of r²SCAN with a quarter of exact exchange, with spin. DFT starts from a learned potential's guess (PET-MAD or PET-OMat) where that lies near the starting structure, and from the starting structure too where the guess goes far. A few collinear magnetic orders are tried wherever a moment survives, and the relaxation keeps the starting symmetry unless such an order lowers it. All this is at 0 K, for perfectly ordered crystals, without zero-point energy, spin–orbit coupling, a Hubbard U or long-range dispersion forces. Here r²SCAN relaxes each crystal first and searches its magnetic orders. r²SCAN0 then relaxes it again on a coarser k-mesh, and its energy is corrected to the usual mesh by the change that r²SCAN shows between the two. In HSE06, where we tested it, that leaves an error of about 2 meV per atom in an insulator, and up to 20 in a metal. Where both functionals give a crystal no moments and a gap of over 0.15 eV, and r²SCAN shows that the coarser mesh displaces its structure, that is corrected in the same way."}, "notes": ["r²SCAN0 began from r²SCAN's result, and ran on a coarser k-mesh. Its energy is corrected to the usual mesh by the change that r²SCAN shows between the two, which in a metal leaves it uncertain by 5 to 20 meV per atom."], "values": {"volume_Å3_per_atom": 15.19, "density_g_per_cm3": 5.88, "formation_energy_eV_per_atom": -0.916, "band_gap_eV": 0.0, "magnetic_order": "ferromagnetic", "net_spin_moment_μB_per_formula_unit": 0.59, "largest_atomic_spin_moment_μB": 0.02}, "structure": {"cell": {"a": 8.023}, "sites": [["La", "2a", 0, 0, 0], ["Ru", "8c", 0.25, 0.25, 0.25], ["P", "24g", 0, 0.1437, 0.3592]], "relaxed_in": "r²SCAN0", "starting_structure": "a calculated one from the Materials Project", "before_relaxation": {"space_group": "Im-3", "cell": {"a": 8.08}, "sites": [["La", "2a", 0, 0, 0], ["Ru", "8c", 0.25, 0.25, 0.25], ["P", "24g", 0, 0.1437, 0.3586]]}}, "notes_on_the_results": {"notes": ["Relaxed LaRu₄P₁₂: space group Im-3, 17 atoms in the primitive cell, 15.19 Å³ per atom, 5.88 g/cm³", "Neighbours: La has 12 P at 3.10 Å and 8 Ru at 3.47 Å. Ru has 6 P at 2.35 Å and 2 La at 3.47 Å [RuP₆ octahedron, angles 82 to 98°]. P has 2 P at 2.26 and 2.30 Å, 2 Ru at 2.35 Å and 1 La at 3.10 Å.", "Formation energy: −0.916 eV per atom, from double hcp La (space group P6_3/mmc), hcp Ru (space group P6_3/mmc) and black P (space group Cmce; measured enthalpies usually start from red P or else from white P, which lies higher).", "Magnetism: ferromagnetic, with a net moment of 0.59 μB per formula unit (μ₀M = 0.027 T). It lies between the atoms. r²SCAN gives smaller moments or none. These came from a start with parallel high spins in r²SCAN0, which ended 3 meV per atom below its run from r²SCAN's state, before any atom moved. Opposed spins of that size weren't tried, so they may lie lower.", "r²SCAN had relaxed the crystal to 15.54 Å³ per atom.", "Band gap (r²SCAN0): none, so it is a metal."]}, "run_times": {"this_calculation": ["r²SCAN single point, 7 runs (17 atoms): from 5 s (5×5×5 k-mesh, light settings) to 9 s (7×7×7 k-mesh) on 4 vCPUs (AMD EPYC), summing to 49 s.", "r²SCAN single point (17 atoms, 7×7×7 k-mesh, spin-polarised): 6 s on 16 vCPUs (AMD EPYC).", "r²SCAN relaxation (17 atoms, 6×6×6 k-mesh, 4 steps): 9 s on 16 vCPUs (Intel Xeon).", "r²SCAN0 single point, 3 runs (17 atoms, 4×4×4 k-mesh): from 57 s to 3.2 min (spin-polarised) on 16 vCPUs (AMD EPYC), summing to 6.8 min.", "r²SCAN0 relaxation, 2 runs (17 atoms, 4×4×4 k-mesh, 5 steps): 2.9 min and 5.3 min (spin-polarised) on 16 vCPUs (AMD EPYC).", "Together these used 4.1 vCPU-hours."]}}